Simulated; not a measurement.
{"formula": "MnTiSe3", "space_group": "P2_1/m", "property": "magnetic ground state among collinear orders", "method": {"name": "r²SCAN+rVV10", "program": "dft", "known_error": "On insulators without a U in our tests, it told rightly whether a magnet has a net moment or is an antiferromagnet in 124 of 135, missed measured ordered moments by 0.4 μB on average, and gave an order to 9 of 22 that really have none. Its competing phases and elements may have used any of our builds. Put on one zero, their energies agreed within 0.13 meV per atom in nine of ten, but about one magnetic run in fifty ended in another state."}, "notes": ["The moments are spins alone, and a site's is that within a sphere whose radius is about 0.4 of its atom's shortest bond.", "A label such as Se2 counts that element's sites, in the structure's order.", "Without a U, the gap in r²SCAN+rVV10 of a compound with moments on an open d shell can be several times too narrow."], "caution": "Some of these results are doubtful; see the notes after them.", "values": {"magnetic_order": "antiferromagnetic", "kind_of_order_is_decided_in_this_method": true, "net_moment_μB_per_formula_unit": 0.0, "site_moments_μB": {"Mn": [4.22, -4.22], "Ti": [0.17, -0.17], "Se2": [0.03, -0.03]}, "list_of_orders": [{"order": "the ground state's order (spins opposed in none of the Mn–Mn pairs at 3.67 Å, all of the Mn–Ti pairs at 3.88 Å, all at 5.60 Å, none at 5.72 Å and all of the Mn–Mn pairs at 6.44 Å)", "energy_meV_per_magnetic_atom": -1.3}, {"order": "spins opposed in none of the Mn–Mn pairs at 3.67 Å, all of the Mn–Ti pairs at 3.88 Å, all at 5.60 Å, all at 5.72 Å and all of the Mn–Mn pairs at 6.44 Å", "energy_meV_per_magnetic_atom": -0.1}, {"order": "parallel spins (0.4 μB on Ti)", "energy_meV_per_magnetic_atom": 0}]}, "structure": {"cell": {"a": 6.441, "b": 3.667, "c": 9.453, "beta": 102.85}, "sites": [["Mn", "2e", 0.1368, 0.25, 0.1823], ["Ti", "2e", 0.3275, 0.25, 0.8036], ["Se", "2e", 0.5278, 0.25, 0.3259], ["Se", "2e", 0.7385, 0.25, 0.0038], ["Se", "2e", 0.9754, 0.25, 0.661]], "relaxed_in": "r²SCAN+rVV10", "starting_structure": "a calculated one from the Alexandria database"}, "ground_state": {"method": "r²SCAN+rVV10", "program": "dft", "energy_above_hull_meV_per_atom": 84}, "notes_on_the_results": {"notes": ["By their coarse meshes of k-points, the list's energies can be several meV off.", "Spins are parallel out to 3.67 Å, and opposed in all of the Mn–Ti pairs at 3.88 Å and in none of the Mn–Mn pairs at 3.96 Å. The pairs that Se bridges at over 140° are Mn–Se–Ti at 5.45 Å (173°), all parallel; and Mn–Se–Ti at 5.63 Å (177°), all opposed.", "This is the lowest state found from 22 collinear starts. The list's distances and energies, per Mn or Ti atom, are from rougher runs with fewer k-points, on the structure relaxed from parallel spins. With the two compared states relaxed and with the full k-points, this state lies 1.8 meV per Mn or Ti atom below parallel spins. The list leaves out further states, from +0.8 up. In the list, the state at 0 is a metal."]}}